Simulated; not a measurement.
{"formula": "Sr3Zn2", "space_group": "P4/mbm", "property": "plasma frequency and Fermi velocity", "method": {"name": "r²SCAN", "program": "The DFT code and BoltzTraP2 26.3.1", "known_error": "In our tests on 28 metals, its plasma frequencies missed the measured ones by 13% in the median and were mostly too high, most of all in the magnets Fe and FeSn, at 1.7 and 2.6 times the measured."}, "notes": ["BoltzTraP2 interpolated the bands from 1014 irreducible k-points. The sums over the Fermi surface are at 300 K, without spin–orbit coupling. The plasma frequency is Drude's, unscreened. All electrons are taken to have one mean free path λ, which isn't calculated. Correlations that make electrons heavier are left out."], "values": {"plasma_frequency_eV": 2.73, "rms_fermi_velocity_1e5_m_per_s": 3.29, "resistivity_times_mean_free_path_1e-16_ohm_m2": 23.4, "lowest_plasma_frequency_eV": 2.63, "highest_plasma_frequency_eV": 2.92, "resistivity_times_mean_free_path_along_best_axis_1e-16_ohm_m2": 19.2, "resistivity_times_mean_free_path_along_worst_axis_1e-16_ohm_m2": 26.2}, "structure": {"cell": {"a": 8.336, "c": 5.05}, "sites": [["Sr", "2a", 0, 0, 0], ["Sr", "4h", 0.1699, 0.6699, 0.5], ["Zn", "4g", 0.3914, 0.8914, 0]], "relaxed_in": "r²SCAN", "starting_structure": "a calculated one from the Alexandria database"}, "ground_state": {"method": "r²SCAN", "program": "dft", "energy_above_hull_meV_per_atom": 25, "magnetic_order": "none"}, "notes_on_the_results": {"notes": ["The plasma frequency is 2.63 eV in the ab plane and 2.92 along c, with a root mean square of 2.73. On their own k-mesh, these sums have 0.93 states per eV and atom at the Fermi level.", "The resistivity times λ is 26.2 × 10⁻¹⁶ Ω m² in the ab plane and 19.2 along c, with a harmonic mean of 23.4."]}, "run_times": {"this_property": ["r²SCAN single point with band energies (10 atoms, 128 k-points, bands at 33 k-points): 19 s on 4 vCPUs (AMD EPYC).", "r²SCAN single point with band energies, 8 runs (10 atoms, 128 k-points): from 10 s (bands at 74 k-points) to 32 s (bands at 1,014 k-points) on 16 vCPUs (AMD EPYC), summing to 2.6 min.", "BoltzTraP2, band interpolation and Boltzmann transport, 5 runs (10 atoms, 9 bands): from 2 s (33 irreducible k-points) to 11 s (1,014 irreducible k-points) on 4 vCPUs (AMD EPYC), summing to 23 s.", "Together these used 44 vCPU-minutes."]}}